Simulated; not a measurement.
{"formula": "TiCl3", "space_group": "P6_3/mcm", "property": "band gap", "method": {"name": "HSE06, without phonons or spin–orbit coupling", "program": "dft", "known_error": "In our tests on 44 magnetic insulators of 3d metals, HSE06 missed the measured gap, mostly an edge of absorption, by 0.7 eV on average, and was usually too wide."}, "notes": ["Excitations within a partly filled d shell can absorb light far below this gap.", "The remaining notes are on the crystal's structure and ground state.", "A real form can lie above another if it is made at high pressure or temperature. DFT can also misrank two forms, as r²SCAN puts rutile above anatase, and hcp Co above bcc.", "r²SCAN+U+rVV10 can choose the wrong magnetic order, or give one to a crystal that really has none.", "A U can give moments to a compound with one d electron that really has none, as it does the metal SrVO₃, and VO₂, whose ions really pair."], "caution": "The crystal's structure or ground state is in some doubt; see the notes after the results.", "structure": {"cell": {"a": 6.196, "c": 5.889}, "sites": [["Ti", "2b", 0, 0, 0], ["Cl", "6g", 0.3112, 0, 0.25]], "relaxed_in": "r²SCAN+U+rVV10 (U = 1.4 eV on Ti)", "starting_structure": "a measured one from the Crystallography Open Database"}, "values": {"band_gap_eV": 2.53, "gap_type": "direct", "valence_top_at": "L", "conduction_bottom_at": "L", "least_direct_gap_eV": 2.53, "sizes_of_the_largest_moments_within_atomic_spheres_μB": {"Ti": 0.72}}, "ground_state": {"method": "r²SCAN+U+rVV10", "program": "dft", "energy_above_hull_meV_per_atom": 32, "band_gap_eV": 1.62, "magnetic_order": "antiferromagnetic"}, "notes_on_the_results": {"notes": ["The remaining notes are on the crystal's structure and ground state.", "The crystal lies 32 meV per atom above another structure of this formula, a measured one (COD 1535654) in space group C2/m."]}, "run_times": {"this_property": ["HSE06 single point with band energies (8 atoms, 4×4×4 k-mesh, bands at 1 k-point, spin-polarised): 19 s on 16 vCPUs (AMD EPYC)."]}}